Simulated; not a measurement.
{"formula": "CsYCdSe3", "space_group": "Cmcm", "property": "relaxed structure and ground state", "method": {"name": "optB86b-vdW", "program": "VASP 6.6.1", "in_general": "The crystal is relaxed with density functional theory in VASP, a plane-wave PAW code, using optB86b-vdW, a nonlocal van der Waals functional, with spin. DFT starts from a learned potential's guess (PET-MAD or PET-OMat) where that lies near the starting structure, and from the starting structure too where the guess goes far. A few collinear magnetic orders are tried wherever a moment survives, and the relaxation keeps the starting symmetry unless such an order lowers it. All this is at 0 K, for perfectly ordered crystals, without zero-point energy, spin–orbit coupling or a Hubbard U. VASP gives the energies, forces and stresses, and our own optimiser moves the atoms and the cell, with the stress corrected for the finite cutoff."}, "values": {"volume_Å3_per_atom": 31.01, "density_g_per_cm3": 5.1, "formation_energy_eV_per_atom": -1.418, "band_gap_eV": 2.07, "least_direct_gap_eV": 2.07, "magnetic_order": "none"}, "structure": {"cell": {"a": 4.247, "b": 15.838, "c": 11.064}, "sites": [["Cs", "4c", 0, 0.2557, 0.25], ["Y", "4a", 0, 0, 0], ["Cd", "4c", 0, 0.5422, 0.25], ["Se", "4c", 0, 0.9386, 0.25], ["Se", "8f", 0, 0.3785, 0.5434]], "relaxed_in": "optB86b-vdW", "starting_structure": "a measured one from the Crystallography Open Database", "before_relaxation": {"space_group": "Cmcm", "cell": {"a": 4.239, "b": 15.819, "c": 11.064}, "sites": [["Cs", "4c", 0, 0.2576, 0.25], ["Y", "4a", 0, 0, 0], ["Cd", "4c", 0, 0.5423, 0.25], ["Se", "4c", 0, 0.9408, 0.25], ["Se", "8f", 0, 0.3796, 0.5451]]}}, "measured": ["Measured at 153 K: a = 4.239 Å, b = 15.819 Å and c = 11.064 Å (Mitchell et al., Inorganic Chemistry, 2003; COD 4313788). The relaxed volume is 0.3% larger. In the measured cell, the relaxed fractional coordinates put every atom within 0.04 Å of its measured place."], "notes_on_the_results": {"notes": ["Relaxed CsYCdSe₃: space group Cmcm, 12 atoms in the primitive cell, 31.01 Å³ per atom, 5.10 g/cm³", "Neighbours: Cs has 8 Se (2 at 3.59, 4 at 3.77 and 2 at 3.78 Å). Y has 6 Se (4 at 2.91 and 2 at 2.93 Å) [YSe₆ octahedron, angles 86 to 94°]. Cd has 4 Se (2 at 2.61 and 2 at 2.68 Å) [CdSe₄ tetrahedron, angles 105 to 122°]. Se1 has 2 Cd at 2.68 Å, 2 Y at 2.93 Å and 2 Cs at 3.59 Å. Se2 has 1 Cd at 2.61 Å, 2 Y at 2.91 Å and 3 Cs (2 at 3.77 and 1 at 3.78 Å). The shortest Y–Cd distance is 3.55 Å and Cs–Cd 3.99 Å.", "Formation energy: −1.418 eV per atom, from bcc Cs (space group Im-3m), hcp Y (space group P6_3/mmc), hcp Cd (space group P6_3/mmc) and trigonal Se (space group P3_121).", "Magnetism: no moments survive from a start with parallel spins.", "Band gap (optB86b-vdW): 2.07 eV, direct, at Γ."]}, "run_times": {"this_calculation": ["VASP, optB86b-vdW single point, 2 runs (12 atoms): 96 s (20 k-points, spin-polarised, light settings) and 2.1 min (81 k-points) on 16 vCPUs (AMD EPYC).", "The learned potential PET-OMat, finite-difference Hessian to precondition DFT's relaxation (12 atoms): 10 s on 4 vCPUs (Intel Xeon).", "VASP, optB86b-vdW relaxation (12 atoms, 20 k-points, 4 steps): 5.0 min on 16 vCPUs (AMD EPYC).", "VASP, optB86b-vdW single point with band energies (12 atoms, 24 k-points, bands at 53 k-points): 2.9 min on 16 vCPUs (AMD EPYC).", "Together these used 3.1 vCPU-hours."]}}